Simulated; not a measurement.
{"material": "amorphous Si₅₉Mg₄₁ oxynitride with 21% N", "family": "silicate glasses and oxynitrides", "design": {"base": "Si", "second": "Mg", "second_percent": 41, "third": null, "third_percent": 0, "fourth": null, "fourth_percent": 0, "nitrogen": 21}, "nominal_atomic_percent": {"Mg": 16.81, "N": 12.39, "O": 46.61, "Si": 24.19}, "method": "One cell of this glass, which learned potentials quenched from the melt and DFT then relaxed. One cell's values scatter about the glass's. Springs kept the hot anions from pairing. So fast a quench leaves more disorder than a real glass has, and the composition may really crystallise or unmix. VASP then calculated the cells in r²SCAN+rVV10 at one k-point, without spin. A cell counts as relaxed if no force is over 0.15 eV/Å. A learned potential proposes how the ions follow a strain or a field, and directions in which it slides are pinned. That can leave one cell's modulus a fifth too high. The moduli are Voigt's averages, an upper bound. Neighbours are counted within 1.32 times the cation's usual distance to its three nearest anions, and their means are over the cations. The mean bond length averages each kind of bond's median. The formation energy is from the elements' crystals and molecules, whose runs had their own cutoff and k-meshes, with no correction. The electrons' responses are plain r²SCAN's. The spectrum is of independent electrons on a finer mesh, with the empty bands raised by HSE06's shift. Tauc's line is fitted where α is 30,000 to 200,000 per cm, and no gap is given where it ends well below the cells' lowest transitions. The index is at 633 nm, from ε∞ in a finite field, with that spectrum's dispersion.", "check_against_measurements": {"summary": "Against measurements on dense films and bulk glasses of oxides and oxynitrides, this method's mean error, and its root-mean-square error in a change, were: density 1% low and 5% (45 cases); Young's modulus 18% low and 21% (29 cases); index 1% high and 3% (34 cases); dielectric constant κ 3% low and 37% (76 cases); Tauc gap 13% low and 23% (31 cases, and 1 with no value). Over amorphous materials of all sorts, they were 1% high and 2% for 50 bond lengths, and 1% high and 13% for 53 coordination numbers. No formation energy or thermal conductivity was compared.", "properties": {"density": {"bar": "met", "least_change_taken_as_resolved": "12%"}, "Young's modulus": {"bar": "missed, with an error in a change of 21% (23% among films), against a bar of 11% and 64% for predicting no change", "least_change_taken_as_resolved": "26%"}, "refractive index": {"bar": "missed, with an error in a change of 4.1% among films, against a bar of 3.5% and 19% for predicting no change", "least_change_taken_as_resolved": "7%"}, "dielectric constant κ": {"bar": "missed, with an error in a change of 37% (45% among films), against a bar of 15% and 90% for predicting no change", "least_change_taken_as_resolved": "45%"}, "Tauc gap": {"bar": "missed, with an error in a change of 23%, against a bar of 9% and 39% for predicting no change", "least_change_taken_as_resolved": "26%"}, "mean bond length": {"bar": "missed, with an error in a change of 2.7% among films, against a bar of 2% and 22% for predicting no change", "least_change_taken_as_resolved": "4%"}, "mean coordination number": {"bar": "missed, with an error in a change of 13% (15% among films), against a bar of 10% and 69% for predicting no change", "least_change_taken_as_resolved": "17%"}}}, "atoms_in_the_cell": {"Mg": 16, "N": 12, "O": 44, "Si": 23}, "density_g_per_cm3": 2.817, "youngs_modulus_gpa": 115.331, "mean_coordination": 4.436, "mean_bond_length_angstrom": 1.857, "formation_energy_ev_per_atom": -2.552, "static_dielectric_constant": 9.141, "refractive_index": 1.676, "tauc_gap_ev": 5.442, "bulk_modulus_gpa": 80.48, "shear_modulus_gpa": 45.724, "electronic_dielectric_constant": 2.762, "hse06_gap_between_levels_at_gamma_ev": 4.572, "failures": [], "structure_from_the_learned_potential": {"cubic_cell_side_angstrom": 10.416, "positions_angstrom": {"Mg": [[9.989, 1.333, 8.481], [5.734, 1.989, 2.019], [6.428, 6.795, 3.01], [5.051, 0.166, 9.127], [1.458, 0.009, 4.101], [7.543, 8.71, 8.482], [8.68, 5.491, 5.488], [4.312, 9.564, 6.103], [5.375, 5.253, 0.723], [6.059, 4.4, 7.161], [7.06, 2.965, 10.141], [10.391, 9.783, 0.711], [0.168, 7.427, 8.618], [9.469, 8.187, 3.515], [5.723, 1.679, 5.256], [8.741, 1.795, 2.546]], "N": [[5.302, 8.707, 2.579], [10.059, 9.619, 4.882], [7.488, 0.142, 2.195], [7.695, 5.96, 1.499], [0.576, 1.65, 5.088], [5.18, 5.035, 5.441], [7.437, 4.871, 4.001], [10.204, 6.971, 5.138], [3.665, 9.39, 8.112], [0.971, 5.472, 8.404], [2.579, 1.709, 0.469], [5.739, 10.203, 4.556]], "O": [[9.482, 8.169, 1.509], [3.936, 2.075, 8.654], [2.233, 3.057, 6.719], [6.277, 1.112, 0.095], [5.861, 7.644, 8.372], [0.548, 2.827, 9.576], [1.645, 10.041, 2.011], [8.542, 6.956, 9.56], [8.169, 2.05, 8.849], [10.284, 1.456, 1.272], [3.105, 6.959, 8.909], [5.187, 5.269, 2.695], [3.983, 1.131, 6.23], [4.96, 3.21, 0.53], [10.372, 5.92, 0.76], [2.496, 5.977, 5.254], [4.705, 7.011, 0.552], [1.392, 3.768, 1.486], [9.587, 4.157, 2.571], [4.168, 7.442, 6.468], [6.378, 9.019, 0.108], [1.72, 0.752, 7.838], [3.016, 4.32, 9.787], [6.616, 2.498, 6.796], [5.5, 2.851, 3.763], [3.129, 9.474, 4.436], [4.014, 0.698, 2.534], [10.172, 3.192, 7.291], [3.897, 9.67, 0.436], [3.726, 5.056, 7.463], [9.214, 8.291, 7.354], [1.271, 8.594, 6.957], [9.031, 4.472, 9.339], [6.596, 0.037, 7.862], [7.82, 5.526, 7.245], [0.383, 4.436, 5.194], [7.468, 3.17, 1.691], [0.985, 9.19, 9.426], [8.342, 1.458, 4.401], [8.659, 10.075, 10.035], [6.505, 4.804, 9.335], [1.137, 5.884, 3.083], [8.908, 0.794, 6.84], [7.579, 8.197, 3.803]], "Si": [[4.414, 9.832, 3.551], [1.02, 2.408, 0.693], [3.904, 5.868, 6.019], [5.744, 4.445, 3.99], [8.959, 6.797, 0.813], [1.969, 9.53, 8.16], [7.486, 1.367, 7.567], [3.642, 2.857, 10.103], [2.636, 5.427, 8.639], [2.988, 1.742, 7.294], [2.947, 0.273, 1.33], [9.509, 0.806, 5.263], [0.446, 4.963, 1.97], [0.77, 3.038, 5.963], [7.992, 4.569, 2.44], [7.888, 5.529, 8.847], [7.327, 10.323, 0.529], [5.018, 8.483, 0.908], [4.305, 7.789, 8.119], [0.035, 4.117, 8.642], [6.776, 9.527, 3.347], [1.007, 5.888, 4.714], [10.231, 8.418, 6.09]]}}, "structure_relaxed_by_dft": {"cubic_cell_side_angstrom": 10.398, "positions_angstrom": {"Mg": [[9.978, 1.313, 8.481], [5.733, 1.971, 2.005], [6.413, 6.783, 3.007], [5.051, 0.168, 9.112], [1.456, 0.014, 4.091], [7.542, 8.694, 8.46], [8.638, 5.51, 5.479], [4.325, 9.554, 6.089], [5.328, 5.237, 0.717], [6.037, 4.382, 7.16], [7.043, 2.963, 10.121], [10.383, 9.757, 0.71], [0.173, 7.422, 8.602], [9.463, 8.171, 3.502], [5.708, 1.681, 5.247], [8.735, 1.802, 2.556]], "N": [[5.297, 8.677, 2.574], [10.038, 9.606, 4.869], [7.486, 0.141, 2.19], [7.686, 5.955, 1.498], [0.578, 1.651, 5.075], [5.149, 4.986, 5.431], [7.414, 4.859, 3.995], [10.183, 6.961, 5.135], [3.671, 9.376, 8.09], [0.956, 5.461, 8.374], [2.569, 1.705, 0.464], [5.736, 10.176, 4.551]], "O": [[9.469, 8.156, 1.503], [3.938, 2.082, 8.637], [2.227, 3.073, 6.711], [6.267, 1.102, 0.088], [5.86, 7.623, 8.371], [0.542, 2.827, 9.566], [1.642, 10.021, 2.008], [8.526, 6.948, 9.539], [8.16, 2.038, 8.846], [10.26, 1.45, 1.273], [3.076, 6.966, 8.883], [5.176, 5.26, 2.681], [3.979, 1.137, 6.213], [4.952, 3.197, 0.538], [10.361, 5.908, 0.747], [2.489, 5.982, 5.261], [4.664, 6.994, 0.533], [1.405, 3.759, 1.503], [9.577, 4.164, 2.57], [4.187, 7.426, 6.452], [6.378, 8.988, 0.119], [1.723, 0.76, 7.822], [3.006, 4.324, 9.779], [6.603, 2.489, 6.791], [5.484, 2.829, 3.738], [3.122, 9.455, 4.437], [4.021, 0.689, 2.524], [10.143, 3.173, 7.277], [3.897, 9.657, 0.426], [3.732, 5.059, 7.471], [9.199, 8.281, 7.344], [1.275, 8.584, 6.941], [8.993, 4.466, 9.321], [6.584, 0.025, 7.841], [7.784, 5.521, 7.228], [0.383, 4.431, 5.179], [7.462, 3.164, 1.684], [0.987, 9.187, 9.406], [8.318, 1.462, 4.407], [8.655, 10.043, 10.006], [6.472, 4.796, 9.325], [1.142, 5.89, 3.082], [8.904, 0.786, 6.837], [7.577, 8.174, 3.8]], "Si": [[4.41, 9.8, 3.548], [1.016, 2.406, 0.701], [3.902, 5.851, 6.013], [5.725, 4.424, 3.976], [8.945, 6.785, 0.806], [1.977, 9.517, 8.14], [7.48, 1.358, 7.557], [3.632, 2.859, 10.09], [2.617, 5.426, 8.626], [2.985, 1.757, 7.276], [2.944, 0.272, 1.322], [9.498, 0.808, 5.255], [0.459, 4.965, 1.968], [0.762, 3.038, 5.95], [7.978, 4.564, 2.437], [7.852, 5.529, 8.832], [7.326, 10.299, 0.526], [5.006, 8.46, 0.903], [4.303, 7.773, 8.107], [0.015, 4.108, 8.624], [6.777, 9.51, 3.347], [1.004, 5.883, 4.713], [10.214, 8.41, 6.075]]}}, "run_times": ["melt and quench on the learned potential PET-MAD-S 1.6 (with VASP's single points, to correct its pressure), 6 runs (95 to 100 atoms): 4,976 to 5,059 s each on 4 vCPUs (AMD EPYC).", "r²SCAN+rVV10 relaxation in VASP, 6 runs (95 to 100 atoms): 266 to 344 s each on 16 vCPUs (AMD EPYC).", "r²SCAN response to a field in VASP, 4 runs (95 to 100 atoms): 356 to 996 s each on 16 vCPUs (AMD EPYC, Intel Xeon).", "r²SCAN+rVV10 force constants in VASP, 4 runs (95 to 100 atoms): 334 to 1,043 s each on 16 vCPUs (AMD EPYC, Intel Xeon).", "r²SCAN+rVV10 elastic constants in VASP, 6 runs (95 to 100 atoms): 812 to 981 s each on 16 vCPUs (AMD EPYC, Intel Xeon).", "HSE06 levels in VASP, 4 runs (95 to 100 atoms): 80 to 234 s each on 16 vCPUs (AMD EPYC, Intel Xeon).", "r²SCAN optical spectrum in VASP, 4 runs (95 to 100 atoms): 300 to 499 s each on 16 vCPUs (AMD EPYC, Intel Xeon)."]}